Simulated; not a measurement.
{"what": "The passage of one Ga atom through monolayer 1H-MoSe₂ with two Se vacancies, one in each face and as close as they can be.", "series": ["Metals through monolayer 1H-MoSe₂ with two Se vacancies, one in each face and as close as they can be (the metal changes)", "Ga through openings in monolayer 1H-MoSe₂ (the opening changes)", "Ga through sheets with two chalcogen vacancies, one in each face and as close as they can be (the sheet changes)"], "method": "Plane-wave PAW DFT in our DFT code, with a smooth cutoff about 450 eV, Gaussian smearing of 0.01 eV, a dipole correction and a search for lower electronic states at each minimum and top. Structures, and every value that names no other method, are from r²SCAN+rVV10 on Γ alone, at its own lattice constant. The values of HSE06+rVV10, rev-vdW-DF2, RPBE are single points at those structures, and not their own minima or saddles. HSE06's rVV10 has our DFT code's own fitted damping. RPBE has no dispersion. Each value under energies includes the change that r²SCAN+rVV10 gave on a Γ-centred 3×3 k-mesh. The periodic cell is neutral, with one guest, and the sheet free-standing, with no substrate, metal film or field. Energies are static, with no zero-point or thermal terms, and with collinear spin and no spin–orbit coupling.", "search": "The learned potential PET-MAD-S 1.6 proposed the structures: it dropped the atom on up to ten spots of each face (or of one, where they're alike) and put it at 16 random places in the sheet, all within 2.5 Å of the defect's middle, and relaxed 14 ways through, of which 3 had their minima relaxed in DFT. The minima and tops given here were then relaxed in r²SCAN+rVV10, with every atom free and the cell fixed, the tops by a climbing elastic band. The atom was also dropped into the widest channel in r²SCAN+rVV10 itself. The path is the lowest over all those hops, which may be joined through copies by symmetry. Hops that looked far lower than the highest weren't climbed. No path was tried on which the atom stays behind in place of one of the sheet's, so a lower route may exist.", "lab_check": "The barriers are unchecked, as we found no measured one for a metal's passage through a known opening. Against related measurements, mostly on supported sheets or bulk crystals, r²SCAN+rVV10 missed two of our marks. Taking a top under the free atom's energy plus 0.3 eV as passable, it gave 4 of 5 reported outcomes (3 of them inferred with DFT's help), but not the only one that was blocked, Au at bilayer silica. For K on graphene it gave a binding 46% (0.46 eV) stronger, and a height just over 7% lower, than those on graphite, against marks of 25% and 7%. It met our marks on 6 bond lengths in graphene's holes (1.2% off on average; 4 are EXAFS fits of N-doped carbon powders) and on adatoms' sites and magnetism (5 of 6 right, but not Co's site).", "known_errors": "The search can miss a lower path or minimum. A second one, with other random starts and twice the effort, moved 5 of 58 random cases' barriers by over 0.1 eV: one down by 0.4 eV (53%), and four up by 8 to 14%. Another learned potential led DFT to a barrier over 0.1 eV lower in 2 of 27 (by 4 to 5%), and to such a deeper minimum in 1 of 28 (by 7% of its binding). Cells about twice as large moved 10 barriers by 0.05 eV on average (1.5% of their mean, but 45% of the smallest), and their binding energies by up to 7%, though the cases that depend most on the k-mesh weren't among them. In 4 cases VASP, on the same structures, differed by up to 0.02 eV in the barrier (at most 8%) and up to 0.13 eV in the binding energy (29% of that one).", "definitions": "A minimum counts if the guest has pulled none of the sheet's atoms from its place and lies within 3.3 Å of the defect's axis, or else only where no other was found. A landing is the lowest such one that an atom dropped from that side relaxed into, which can lie within the sheet, or at which the proposed paths stopped at over 2.2 Å from the middle on that side, if the way from there has the same top. A barrier is the path's top over that landing, so it leaves out the energy to get away again afterwards. The binding energy is the free atom's and the empty sheet's, less that of the deepest minimum that counts, which needn't lie on the path. A height is over the sheet's middle plane, as that lies about the atom. The solid metal is α-Ga.", "empty_sheet": {"cell": "Mo27Se52", "unstrained_lattice_constant_A": 3.304, "faces_are_alike": true, "widest_straight_channel_radius_to_the_nuclei_A": 1.78, "cell_moment_muB": {"r²SCAN+rVV10": 0.0, "HSE06+rVV10": 0.0, "rev-vdW-DF2": 0.0, "RPBE": 0.0}, "highest_filled_and_lowest_empty_level_from_the_upper_vacuum_eV": {"r²SCAN+rVV10": [-5.6, -4.43], "HSE06+rVV10": [-5.84, -4.25]}, "about": "This is the lowest form that was found from starts near the plain cut. One whose atoms have hopped to other sites could be lower.", "largest_move_as_the_opening_relaxed_A": 0.28}, "free_atom_moment_muB": {"r²SCAN+rVV10": 1.0, "HSE06+rVV10": 1.0, "rev-vdW-DF2": 1.0, "RPBE": 1.0}, "energies": {"barrier_from_above_eV": {"r²SCAN+rVV10": 2.01, "HSE06+rVV10": 1.78, "rev-vdW-DF2": 2.4, "RPBE": 2.6}, "binding_energy_eV": {"r²SCAN+rVV10": 2.41, "HSE06+rVV10": 2.64, "rev-vdW-DF2": 2.29, "RPBE": 1.7}, "top_over_the_free_atom_eV": {"r²SCAN+rVV10": -0.41, "HSE06+rVV10": -0.86, "rev-vdW-DF2": 0.11, "RPBE": 0.9}, "deepest_minimum_over_the_solid_metal_eV": {"r²SCAN+rVV10": 0.62}, "top_over_the_solid_metal_eV": {"r²SCAN+rVV10": 2.62}, "deepest_minimum_over_an_adatom_on_the_perfect_sheet_eV": {"r²SCAN+rVV10": -1.17, "HSE06+rVV10": -1.29, "rev-vdW-DF2": -1.17, "RPBE": -1.12}, "top_over_an_adatom_on_the_perfect_sheet_eV": {"r²SCAN+rVV10": 0.84, "HSE06+rVV10": 0.49, "rev-vdW-DF2": 1.23, "RPBE": 1.48}}, "agreement": {"barrier_from_above": "The 4 functionals span 0.82 eV (41% of r²SCAN+rVV10's value), and agree on the sign.", "binding_energy": "The 4 functionals span 0.94 eV (39% of r²SCAN+rVV10's value), and agree on the sign.", "top_over_the_free_atom": "The 4 functionals span 1.76 eV (429% of r²SCAN+rVV10's value), and differ in sign."}, "rates": {"about": "log₁₀ of the passages a second of an atom at the upper landing, by Arrhenius's law with an assumed, and not calculated, attempt frequency of 10¹³ per second. It leaves out getting away on the far side, and the atom's leaving by easier ways.", "at_100_C": {"r²SCAN+rVV10": -14.1, "HSE06+rVV10": -11.0, "rev-vdW-DF2": -19.4, "RPBE": -22.1, "spread_in_decades": 11.1}, "at_400_C": {"r²SCAN+rVV10": -2.0, "HSE06+rVV10": -0.3, "rev-vdW-DF2": -5.0, "RPBE": -6.5, "spread_in_decades": 6.1}}, "landing_from_above": {"height_A": 2.67, "nearest_neighbours_A": {"Mo": [3.09, 3.17, 3.19]}, "guest_hirshfeld_moment_muB": 0.02, "guest_bader_charge_e": 0.36, "largest_move_of_a_sheet_atom_A": 0.11, "cell_moment_muB": {"r²SCAN+rVV10": 1.0, "HSE06+rVV10": 1.0, "rev-vdW-DF2": 1.0, "RPBE": 1.0}, "highest_filled_and_lowest_empty_level_from_the_upper_vacuum_eV": {"r²SCAN+rVV10": [-4.99, -4.45], "HSE06+rVV10": [-5.34, -4.27]}}, "top_of_the_path": {"height_A": -0.0, "nearest_neighbours_A": {"Mo": [2.31, 2.35, 2.44]}, "guest_hirshfeld_moment_muB": 0.01, "guest_bader_charge_e": -0.12, "sheet_bonds_opened": ["Mo–Mo from 2.82 to 4.47 Å", "Mo–Mo from 2.82 to 4.03 Å", "Mo–Mo from 2.82 to 3.58 Å"], "sheet_bonds_made": ["Mo–Mo from 3.49 to 2.84 Å"], "largest_move_of_a_sheet_atom_A": 0.98, "cell_moment_muB": {"r²SCAN+rVV10": 1.0, "HSE06+rVV10": 1.0, "rev-vdW-DF2": 1.0, "RPBE": 1.0}, "highest_filled_and_lowest_empty_level_from_the_upper_vacuum_eV": {"r²SCAN+rVV10": [-5.17, -4.7], "HSE06+rVV10": [-5.43, -4.59]}, "energy_of_bending_the_sheet_alone_eV": 3.64}, "path": {"about": "From above to below, in r²SCAN+rVV10, without the finer mesh. Energies count from the landing from above, and the images' include the smearing's entropy.", "steps": [{"minimum_eV": 0.0, "height_A": 2.67, "nearest_neighbours_A": {"Mo": [3.09, 3.17, 3.19]}}, {"hop": "climbed", "top_eV": 0.43, "images_height_A": [2.67, 2.68, 1.85, 1.55, 1.56], "images_eV": [0.0, 0.0, 0.43, 0.38, 0.36], "images_cell_moment_muB": [1.0, 1.0, 1.0, 1.0, 1.0]}, {"minimum_eV": 0.36, "height_A": 1.56, "nearest_neighbours_A": {"Mo": [2.44, 2.5, 2.51]}}, {"hop": "climbed", "top_eV": 2.01, "images_height_A": [1.56, 1.39, 0.75, -0.0, -0.6, -1.2, -1.5, -1.56], "images_eV": [0.36, 0.45, 1.31, 2.01, 1.61, 0.65, 0.38, 0.36], "images_cell_moment_muB": [1.0, 1.0, 1.0, 1.0, 1.0, 1.0, 1.0, 1.0]}, {"minimum_eV": 0.36, "height_A": -1.56, "nearest_neighbours_A": {"Mo": [2.44, 2.5, 2.51]}}, {"hop": "a copy of another by symmetry", "top_eV": 0.43, "images_height_A": [-1.56, -1.55, -1.85, -2.68, -2.67], "images_eV": [0.36, 0.38, 0.43, 0.0, 0.0], "images_cell_moment_muB": [1.0, 1.0, 1.0, 1.0, 1.0]}, {"minimum_eV": 0.0, "height_A": -2.67, "nearest_neighbours_A": {"Mo": [3.09, 3.17, 3.19]}}], "crosses_this_far_from_the_axis_A": 0.4}, "structures": {"about": "Cartesian positions in Å, from r²SCAN+rVV10, of the guest and of 24 of the sheet's atoms about its way.", "cell": [[14.866, 8.583, 0.0], [-14.866, 8.583, 0.0], [0.0, 0.0, 17.0]], "empty": ["Mo 3.24 -1.87 0.00", "Mo 1.41 0.81 0.00", "Se 3.15 0.02 1.65", "Se 3.15 0.02 -1.65", "Mo 4.89 0.96 0.00", "Mo -1.41 0.81 0.00", "Mo -3.28 3.76 0.00", "Se -1.59 2.72 1.65", "Se -1.59 2.72 -1.65", "Mo 0.00 3.74 0.00", "Se 1.59 2.72 1.65", "Se 1.59 2.72 -1.65", "Mo 3.28 3.76 0.00", "Mo -1.62 -4.72 0.00", "Mo -3.24 -1.87 0.00", "Se -1.56 -2.74 1.65", "Se -1.56 -2.74 -1.65", "Mo 1.62 -4.72 0.00", "Mo 0.00 -1.63 0.00", "Se 1.56 -2.74 1.65", "Se 1.56 -2.74 -1.65", "Mo -4.89 0.96 0.00", "Se -3.15 0.02 1.65", "Se -3.15 0.02 -1.65"], "landing_from_above": ["Ga 0.02 -0.01 2.67", "Mo 3.28 -1.88 0.00", "Mo 1.50 0.76 -0.02", "Se 3.22 0.01 1.66", "Se 3.22 0.01 -1.67", "Mo 4.93 0.95 0.00", "Mo -1.51 0.77 -0.02", "Mo -3.28 3.76 0.00", "Se -1.60 2.71 1.63", "Se -1.60 2.73 -1.65", "Mo 0.00 3.75 0.00", "Se 1.60 2.71 1.63", "Se 1.60 2.72 -1.65", "Mo 3.28 3.76 0.00", "Mo -1.62 -4.70 0.01", "Mo -3.28 -1.87 0.00", "Se -1.58 -2.72 1.65", "Se -1.57 -2.72 -1.64", "Mo 1.62 -4.70 0.01", "Mo 0.00 -1.58 0.01", "Se 1.58 -2.73 1.65", "Se 1.57 -2.72 -1.64", "Mo -4.93 0.96 0.00", "Se -3.22 0.01 1.66", "Se -3.22 0.01 -1.67"], "top_of_the_path": ["Ga 0.13 0.43 0.00", "Mo 3.32 -1.84 0.00", "Mo 2.31 1.20 0.00", "Se 3.52 -0.04 1.76", "Se 3.52 -0.04 -1.76", "Mo 5.13 0.87 0.00", "Mo -2.15 0.98 0.00", "Mo -3.29 3.83 0.00", "Se -1.69 2.80 1.70", "Se -1.69 2.80 -1.70", "Mo 0.02 3.64 0.00", "Se 1.73 2.89 1.75", "Se 1.73 2.89 -1.75", "Mo 3.30 3.92 0.00", "Mo -1.69 -4.73 0.00", "Mo -3.34 -1.88 0.00", "Se -1.71 -2.83 1.71", "Se -1.71 -2.83 -1.71", "Mo 1.66 -4.71 0.00", "Mo -0.15 -1.99 0.00", "Se 1.60 -2.76 1.64", "Se 1.60 -2.76 -1.64", "Mo -5.08 0.89 0.00", "Se -3.48 -0.06 1.77", "Se -3.48 -0.06 -1.77"]}, "run_times": ["relaxation with r²SCAN+rVV10 in our DFT code (3 atoms): 7 s on 8 vCPUs (AMD EPYC).", "starting structures, relaxed by the learned potential PET-MAD-S 1.6 (79 atoms): 41 s on 4 vCPUs (AMD EPYC).", "r²SCAN+rVV10 relaxations in our DFT code, with searches for lower electronic states, 18 runs (79 to 80 atoms): 153 to 785 s each on 16 vCPUs (AMD EPYC, Intel Xeon).", "a search for resting places and paths, by the learned potential PET-MAD-S 1.6 (80 atoms): 664 s on 8 vCPUs (Intel Xeon).", "r²SCAN+rVV10 climbing elastic band in our DFT code, with a search for lower electronic states at its top, 4 runs (80 atoms): 2,319 to 5,330 s each on 16 vCPUs (AMD EPYC, Intel Xeon).", "single points in our DFT code, with searches for lower electronic states, by r²SCAN+rVV10, rev-vdW-DF2, RPBE, 4 runs (1 to 80 atoms): 396 to 1,555 s each on 16 vCPUs (AMD EPYC, Intel Xeon).", "HSE06+rVV10 single point in our DFT code, started from r²SCAN+rVV10's, with searches for lower electronic states, 2 runs (80 atoms): 52 to 53 s each on one H100.", "single points in our DFT code, with searches for lower electronic states, by r²SCAN+rVV10 (79 atoms): 1,095 s on 16 vCPUs (Intel Xeon).", "HSE06+rVV10 single point in our DFT code, started from r²SCAN+rVV10's, with searches for lower electronic states, 2 runs (1 to 79 atoms): 32 to 49 s each on one H200.", "r²SCAN+rVV10 relaxation of the solid metal in our DFT code (4 atoms): 25 s on 8 vCPUs (AMD EPYC)."]}